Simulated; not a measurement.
{"formula": "CrFeIr6", "space_group": "P4/mmm", "property": "Mössbauer parameters", "of": {"nucleus": "193Ir"}, "method": {"name": "r²SCAN", "program": "dft", "known_error": "These runs use the DFT code's usual PAW data, as the ground state did."}, "notes": ["The hyperfine field rests on the calculated magnetic order, leaves out its orbital and dipolar parts, which can be as large, and isn't given as a value. It has hardly been tested at this nucleus, and may be several times off.", "Spin–orbit coupling is left out, which can move the gradients at and beside Ir. In our tests it moved some heavy elements' by next to nothing, and Bi's in Bi₂Se₃ by over half.", "The gradients are those of the magnetic state, whose order, uneven filling of the orbitals or slight distortion can give a site a gradient or an asymmetry that the structure's symmetry forbids.", "The remaining notes are on the crystal's structure and ground state.", "r²SCAN puts the magnetic metals Cr, Fe and Co too low in energy beside many of their compounds, so one that has been made can seem unstable, most of all where that element is among its competing phases.", "r²SCAN can give a metal moments that are too large, or that the real one lacks, and can choose the wrong order."], "caution": "The crystal's structure or ground state is in some doubt; see the notes after the results.", "values": {"sites": {"Ir1": {"isomer_shift_mm_per_s": 0.66, "quadrupole_splitting_mm_per_s": -1.08, "Vzz_1e21_V_per_m2": -7.0, "asymmetry": 0, "Vzz_axis": "along c", "contact_hyperfine_field_T": null}, "Ir2": {"isomer_shift_mm_per_s": 0.32, "quadrupole_splitting_mm_per_s": -0.83, "Vzz_1e21_V_per_m2": -5.38, "asymmetry": 0, "Vzz_axis": "along c", "contact_hyperfine_field_T": null}, "Ir3": {"isomer_shift_mm_per_s": 0.52, "quadrupole_splitting_mm_per_s": -0.78, "Vzz_1e21_V_per_m2": -5.07, "asymmetry": 0.11, "Vzz_axis": "at right angles to c", "contact_hyperfine_field_T": null}}, "mean_isomer_shift_mm_per_s": 0.51}, "structure": {"cell": {"a": 3.807, "c": 7.617}, "sites": [["Cr", "1a", 0, 0, 0], ["Fe", "1b", 0, 0, 0.5], ["Ir", "1c", 0.5, 0.5, 0], ["Ir", "1d", 0.5, 0.5, 0.5], ["Ir", "4i", 0, 0.5, 0.2479]], "relaxed_in": "r²SCAN", "starting_structure": "a calculated one from the Alexandria database"}, "ground_state": {"method": "r²SCAN", "program": "dft", "energy_above_hull_meV_per_atom": 23, "magnetic_order": "ferrimagnetic", "kind_of_order_is_decided_in_this_method": false}, "notes_on_the_results": {"notes": ["The parameters are for atoms at rest. Velocities are for the γ ray of 73 keV. The splitting has the sign of eQVzz, for the ground level's tabulated quadrupole moment Q of +751 mb (Stone, IAEA, INDC(NDS)-0833, 2021). A site's number counts its element's sites in the structure's order.", "At Ir1 the calculation gives a contact hyperfine field of +21.5 T, counted as positive along the crystal's net spin moment.", "At Ir2 the calculation gives a contact hyperfine field of −41.0 T, counted as positive along the crystal's net spin moment.", "At Ir3 the calculation gives a contact hyperfine field of +0.3 T, counted as positive along the crystal's net spin moment.", "By Löwdin's projections in the DFT code, Ir1's d orbitals hold 7.89 electrons, and dxy + dx²−y² − (dxz + dyz)/2 − dz² is +0.05, with z along the axis of Vzz; Ir2's d orbitals hold 7.97 electrons, and dxy + dx²−y² − (dxz + dyz)/2 − dz² is +0.10, with z along the axis of Vzz; Ir3's d orbitals hold 7.92 electrons, and dxy + dx²−y² − (dxz + dyz)/2 − dz² is +0.07, with z along the axis of Vzz. These counts move charge from anions to cations, so they compare only between sites with like neighbours, and to about 0.03 electron. A positive imbalance makes Vzz more positive, but uneven p orbitals, which aren't counted, often outweigh it.", "The isomer shift is against Ir metal, from the density at the nucleus by a straight line that is fitted to the measured shifts of 7 sites. So few sites make the known error itself unsure, and five of them are complex ions, which we calculated in salts of our own choice.", "The remaining notes are on the crystal's structure and ground state.", "The magnetic order is undecided, since the lowest states are too close to rank with confidence."]}, "run_times": {"this_property": ["r²SCAN single point with electric field gradients (8 atoms, 3,584 k-points, spin-polarised): 45 s on 16 vCPUs (Intel Xeon).", "r²SCAN single point with electric field gradients on a coarser k-mesh as a check (8 atoms, 1,690 k-points, spin-polarised): 9.5 min on 4 vCPUs (Intel Xeon).", "r²SCAN single point (8 atoms, 800 k-points, spin-polarised): 1.7 min on 4 vCPUs (AMD EPYC).", "Together these used 57 vCPU-minutes."]}}